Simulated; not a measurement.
{"formula": "KTl2CaCl5", "space_group": "Cmc2_1", "property": "relaxed structure and formation energy", "method": {"name": "r²SCAN+rVV10", "program": "our DFT code"}, "notes": ["A learned potential took the relaxation's first steps, and DFT finished it. No distortion of lower symmetry was looked for, except any that an order of spins or orbitals brings, so the crystal may be unstable against one.", "The values with spin–orbit coupling rest on a further run, with no atom moved. All the others leave it out. In our tests on six compounds, our DFT code and VASP differed by 0.01 eV per atom on average in the coupling's effect on the formation energy.", "The hull is built from a list of measured and predicted phases of these elements, in the same method. Most of those were relaxed by a learned potential and then loosely by DFT, which in a few left the potential's cell as it was.", "Without spin–orbit coupling, which lowers free atoms of Tl, Pb, Bi and Po, the cohesive energy is too high.", "A label such as Tl1 counts that element's sites, in the structure's order.", "The formation energy is relative to bcc K, hcp Tl, fcc Ca and Cl₂ molecules.", "Our list of phases has no other structure of this formula, so none was compared.", "Without spin–orbit coupling, the gap in r²SCAN+rVV10 of a halide of Tl or Pb is typically about 10% too narrow.", "With spin–orbit coupling a gap in r²SCAN+rVV10 is usually too narrow, so it needn't be nearer the real one than the gap without."], "caution": "Some of these results are doubtful; see the notes after them.", "values": {"formation_energy_eV_per_atom": -1.933, "energy_above_hull_meV_per_atom": 70, "cohesive_energy_eV_per_atom": 3.53, "band_gap_eV": 3.47, "gap_is_direct": false, "least_direct_gap_eV": 3.78, "density_g_per_cm3": 3.97, "volume_Å3_per_atom": 30.89, "magnetic_order": "none", "formation_energy_with_spin_orbit_eV_per_atom": -1.893, "band_gap_with_spin_orbit_eV": 3.17, "least_direct_gap_with_spin_orbit_eV": 3.49, "dimensions_of_bonding": 3, "is_polar": true, "nearest_neighbours_Å": {"Ca–Cl": 2.71, "K–Cl": 2.93, "Tl–Cl": 3.08}, "neighbours": {"K": "5 Cl at 2.93 to 3.06 Å", "Tl1": "8 Cl at 3.12 to 3.66 Å", "Tl2": "6 Cl at 3.08 to 3.27 Å", "Ca": "6 Cl at 2.71 to 2.79 Å [CaCl₆ octahedron, angles 84 to 97°]", "Cl1": "1 K at 2.93 Å and 4 Tl (2 at 3.08 and 2 at 3.12 Å)", "Cl2": "1 Ca at 2.71 Å, 1 K at 3.05 Å and 4 Tl (2 at 3.27 and 2 at 3.66 Å)", "Cl3": "2 Ca at 2.76 Å (97° apart), 1 K at 3.06 Å and 1 Tl at 3.31 Å", "Cl4": "2 Ca at 2.79 Å (95° apart) and 3 Tl (1 at 3.21 and 2 at 3.45 Å)", "Cl5": "1 Ca at 2.72 Å, 2 K at 2.96 Å and 2 Tl at 3.20 and 3.21 Å"}, "lowest_mixture_of_other_formulas": [{"formula": "KCaCl3", "space_group": "Cmcm", "share_of_atoms": 0.556, "formation_energy_eV_per_atom": -2.634, "structure_is_by_analogy": true}, {"formula": "TlCl", "space_group": "Pm-3m", "share_of_atoms": 0.444, "formation_energy_eV_per_atom": -1.214, "structure_is_from": "the Materials Project"}], "energy_above_that_mixture_meV_per_atom": 70}, "structure": {"cell": {"a": 4.121, "b": 18.269, "c": 14.772}, "sites": [["K", "4a", 0, 0.044, 0], ["Tl", "4a", 0, 0.3591, 0.1604], ["Tl", "4a", 0, 0.4268, 0.7957], ["Ca", "4a", 0, 0.264, 0.4147], ["Cl", "4a", 0, 0.0142, 0.6847], ["Cl", "4a", 0, 0.1197, 0.4574], ["Cl", "4a", 0, 0.2094, 0.0342], ["Cl", "4a", 0, 0.2509, 0.7891], ["Cl", "4a", 0, 0.4082, 0.3689]], "relaxed_in": "r²SCAN+rVV10", "before_relaxation": {"source": "a calculated one from the Alexandria database", "space_group": "Cmc2_1", "cell": {"a": 4.27, "b": 18.127, "c": 16.163}, "sites": [["K", "4a", 0, 0.0502, 0], ["Tl", "4a", 0, 0.3536, 0.1801], ["Tl", "4a", 0, 0.4347, 0.7877], ["Ca", "4a", 0, 0.2546, 0.4098], ["Cl", "4a", 0, 0.0232, 0.6694], ["Cl", "4a", 0, 0.1057, 0.4236], ["Cl", "4a", 0, 0.2245, 0.0191], ["Cl", "4a", 0, 0.2558, 0.7946], ["Cl", "4a", 0, 0.4034, 0.3754]]}}, "notes_on_the_results": {"notes": ["The crystal's relaxation moved far from the starting structure.", "Through its 8 Cl, Tl1 shares faces with 3 Tl and 1 Ca, edges with 1 Tl and 2 Ca, and corners with 6 Tl and 2 Ca. Through its 6 Cl, Tl2 shares a face with 1 Tl, edges with 3 Tl and 2 Ca, and corners with 6 Tl (Tl–Cl–Tl 127 to 169°) and 1 Ca. Through its 6 Cl, Ca shares a face with 1 Tl, edges with 4 Tl and 2 Ca, and corners with 3 Tl. That count leaves out K.", "No moments survive from a start with parallel spins.", "The band gap is indirect, from Γ to a point near k = (0.49, 0.03, 0). The least direct gap lies at a point near k = (0.5, 0, 0). Here k is in the reciprocal axes of the conventional cell."], "on_the_method": {"known_error": "On compounds with a large volume per atom in our tests, it missed measured formation enthalpies by 0.06 eV per atom and volumes by 1.7% on average. Its competing phases and elements may have used any of our builds. Put on one zero, their energies agreed within 0.13 meV per atom in nine of ten, but about one magnetic run in fifty ended in another state."}}, "run_times": {"relaxation_and_ground_state": ["The learned potential PET-MAD, first guess at the structure, which DFT may not use (18 atoms): 17 s on 4 vCPUs (Intel Xeon).", "Our DFT code, r²SCAN+rVV10 single point, 2 runs (18 atoms): 18 s (12 k-points) and 40 s (20 k-points, spin-polarised) on 4 vCPUs (Intel Xeon).", "Our DFT code, r²SCAN+rVV10 relaxation, 3 runs (18 atoms): from 11 s (80 k-points, 2 steps) to 27 s (20 k-points, 2 steps) on 16 vCPUs (Intel Xeon), summing to 59 s.", "Our DFT code, r²SCAN+rVV10 single point with band energies, 3 runs (18 atoms, 20 k-points): from 19 s (bands at 14 k-points) to 23 s (bands at 55 k-points) on 16 vCPUs (Intel Xeon), summing to 63 s.", "Our DFT code, r²SCAN+rVV10+SOC single point with band energies, 2 runs (18 atoms, 12 k-points): 36 s (bands at 11 k-points) and 56 s (with a search for the band edges over many further k-points) on 16 vCPUs (Intel Xeon).", "Together these used 62 vCPU-minutes."]}}